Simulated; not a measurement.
{"formula": "CdAlSbTe", "space_group": "R3m", "property": "point defect", "of": {"defect": "C on Sb's site"}, "method": {"name": "r²SCAN+rVV10 supercell at one k-point, searched from several starting structures in PBEsol, corrected for its size, and set against HSE06's band edges", "program": "VASP 6.6.1, with our DFT code for the band edges and the permittivity, and pydefect 0.10.1 for the correction", "known_error": "Twenty-four acceptors' levels were 0.26 eV from measured ones on average, and mostly too deep; formation energies were 0.5 eV off for Schottky and Frenkel pairs, nearly all in halides, and a like calculation of neutral oxygen vacancies was 0.8 eV off."}, "notes": ["Charges from +1 to −1 were calculated, in a supercell of 48 atoms whose images lie 11.8 Å apart. There, at one mean-value k-point, away from Γ, VASP relaxed eight defect structures with PBEsol, and then, with r²SCAN+rVV10, the best at each charge that the defect held. A relaxation stops, often at its first step in the second functional, once it is predicted to gain under 4 meV more in the first or 8 meV in the second, and that gain is counted. One that runs out of steps may have up to 50 meV left. The size correction (after Kumagai and Oba) uses a static permittivity of 11.0 to 11.6 by axis.", "Only the nearest neighbours are listed, so longer bonds may be left out.", "The remaining notes are on the crystal's structure and ground state.", "The gap in r²SCAN+rVV10 is typically 20 to 30% too narrow, by our tests.", "With spin–orbit coupling a gap in r²SCAN+rVV10 is usually too narrow, so it needn't be nearer the real one than the gap without."], "structure": {"cell": {"a": 4.44, "c": 22.177}, "sites": [["Cd", "3a", 0, 0, 0], ["Al", "3a", 0, 0, 0.4946], ["Sb", "3a", 0, 0, 0.1249], ["Te", "3a", 0, 0, 0.614]], "relaxed_in": "r²SCAN+rVV10", "starting_structure": "a calculated one from the Materials Project"}, "values": {"host_band_gap_eV": 1.78, "stable_charges": [0, -1], "transition_levels": [{"charges": "0/-1", "above_valence_band_eV": 0.05, "below_conduction_band_eV": 1.73, "kind": "shallow acceptor"}], "formation_energy_with_fermi_level_at_valence_band_top_eV": {"0": 3.17, "-1": 3.21}, "formation_energy_with_fermi_level_in_mid_gap_eV": 2.33, "growth_for_these_energies": {"favours_the_defect": "most", "chemical_potentials_from_elements_at_0_K_eV": {"C": 0.0, "Sb": -0.08}, "in_equilibrium_with": ["the phases into which the crystal would decompose, in its place", "elemental C", "solid AlSb from the Materials Project", "solid Al₄C₃ from the Materials Project"]}}, "ground_state": {"method": "r²SCAN+rVV10", "program": "our DFT code", "energy_above_hull_meV_per_atom": 15, "magnetic_order": "none"}, "notes_on_the_results": {"notes": ["Aligned by the mean electrostatic potential, HSE06's valence-band top lies 0.21 eV below r²SCAN+rVV10's, and its conduction-band bottom 0.07 eV above r²SCAN+rVV10's, whose gap is 1.49 eV with the supercell's settings. These values leave out spin–orbit coupling, which narrows the ground state's gap by 0.23 eV. Unless it is said below, a deep level stays put while those edges move, so its depth changes by that edge's shift.", "The level (0/−1) is shallow: no deeper state of its hole was found by a search that began in PBEsol, and a hydrogen-like model with a calculated band mass of 0.45 free-electron masses binds it by roughly 0.049 eV.", "At a charge of −1, it has 3 Al at 2.03 Å and 1 Cd at 2.28 Å, where Sb had 3 Al at 2.69 Å and 1 Cd at 2.77 Å.", "These energies put the crystal 15 meV per atom above its competing phases of other formulas, which is within the functional's error, so it is taken as level with them, which narrows the chemical potentials' range or fixes them."]}, "run_times": {"this_property": ["Our DFT code, r²SCAN single point, 2 runs (4 atoms): 2 s (75 k-points) and 7 s (338 k-points) on 4 vCPUs.", "Our DFT code, r²SCAN single point with band energies, 3 runs (4 atoms): from 3 s (75 k-points, bands at 3 k-points) to 14 s (196 k-points, bands at 4 k-points) on 4 vCPUs (AMD EPYC), summing to 23 s.", "Our DFT code, HSE06 single point with band energies (4 atoms, 75 k-points, bands at 1 k-point): 25 s on 16 vCPUs (AMD EPYC).", "Our DFT code, r²SCAN DFPT Γ-point phonons, permittivity and Born charges with their ground state (4 atoms, 108 k-points, 432-point k-mesh for the density and further k-points of its own for the field's response): 3.5 min on 4 vCPUs (Intel Xeon).", "pydefect, finite-size charge corrections, 7 runs: 2 to 3 s each on 4 vCPUs, summing to 15 s.", "Its runs, timed or not, include those on the perfect crystal, and any on an element, but not those behind its hull of competing phases."]}}